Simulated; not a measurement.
{"formula": "BaMnSiSe4", "space_group": "P2_1/m", "property": "magnetic ground state among collinear orders", "method": {"name": "r²SCAN+rVV10", "program": "dft", "known_error": "On insulators without a U in our tests, it told rightly whether a magnet has a net moment or is an antiferromagnet in 124 of 135, missed measured ordered moments by 0.4 μB on average, and gave an order to 9 of 22 that really have none. Its competing phases and elements may have used any of our builds. Put on one zero, their energies agreed within 0.13 meV per atom in nine of ten, but about one magnetic run in fifty ended in another state."}, "notes": ["The moments are spins alone, and a site's is that within a sphere whose radius is about 0.4 of its atom's shortest bond.", "Without a U, the gap in r²SCAN+rVV10 of a compound with moments on an open d shell can be several times too narrow."], "caution": "Some of these results are doubtful; see the notes after them.", "structure": {"cell": {"a": 6.25, "b": 7.084, "c": 8.663, "beta": 105.61}, "sites": [["Ba", "2e", 0.2371, 0.25, 0.0638], ["Mn", "2e", 0.1671, 0.25, 0.5134], ["Si", "2e", 0.7814, 0.25, 0.6826], ["Se", "2e", 0.5327, 0.25, 0.4423], ["Se", "2e", 0.6613, 0.25, 0.9049], ["Se", "4f", 0.034, 0.0071, 0.7115]], "relaxed_in": "r²SCAN+rVV10", "starting_structure": "a calculated one from the Alexandria database"}, "values": {"magnetic_order": "antiferromagnetic", "kind_of_order_is_decided_in_this_method": true, "net_moment_μB_per_formula_unit": 0.0, "site_moments_μB": {"Mn": [4.32, -4.32]}, "list_of_orders": [{"order": "the ground state's order (spins opposed in half of the Mn–Mn pairs at 4.09 Å, half at 5.52 Å, all at 6.25 Å and none at 8.66 Å)", "energy_meV_per_magnetic_atom": -11.2}, {"order": "spins opposed in half of the Mn–Mn pairs at 4.09 Å, half at 5.52 Å, all at 6.25 Å and all at 8.66 Å", "energy_meV_per_magnetic_atom": -11.2}, {"order": "spins opposed in none of the Mn–Mn pairs at 4.09 Å, all at 5.52 Å, all at 6.25 Å and none at 8.66 Å", "energy_meV_per_magnetic_atom": -9.7}, {"order": "spins opposed in none of the Mn–Mn pairs at 4.09 Å, all at 5.52 Å, all at 6.25 Å and all at 8.66 Å", "energy_meV_per_magnetic_atom": -9.5}, {"order": "spins opposed in all of the Mn–Mn pairs at 4.09 Å, all at 5.52 Å, none at 6.25 Å and none at 8.66 Å", "energy_meV_per_magnetic_atom": -7.1}, {"order": "parallel spins", "energy_meV_per_magnetic_atom": 0}]}, "ground_state": {"method": "r²SCAN+rVV10", "program": "dft", "energy_above_hull_meV_per_atom": 69}, "notes_on_the_results": {"notes": ["By their coarse meshes of k-points, the list's energies can be several meV off.", "Spins are opposed in half of the Mn–Mn pairs at 4.09 Å and in half at 5.52 Å. The spins form alternating (112) layers, 2.8 Å apart.", "This is the lowest state found from 12 collinear starts. The list's distances and energies, per Mn, are from rougher runs with fewer k-points, on the structure relaxed from parallel spins. With the full k-points, and relaxed only where that promised a gain, this state lies 11.1 meV per Mn below parallel spins. Relaxing this order promised next to no gain, so its structure is the one to which the parallel start relaxed. The list leaves out further states, from −7.4 up."]}}